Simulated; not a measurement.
{"formula": "BaCu8Zn4", "space_group": "I4/mmm", "property": "electric field gradients and quadrupole couplings", "method": {"name": "r²SCAN", "program": "dft", "known_error": "In our tests on 74 crystals, 83 quadrupole couplings of various elements lay typically 10% from the measured ones, and within 25% four times in five, though small ones can be far off."}, "notes": ["The gradients are for atoms at rest. Vzz is the tensor's principal value of largest size. A coupling is the size of eQVzz/h, for the isotope's tabulated quadrupole moment Q (Stone, IAEA, INDC(NDS)-0833, 2021). A site's number counts its element's sites in the structure's order."], "caution": "Some of these results are doubtful; see the notes after them.", "values": {"sites": {"Ba": {"Vzz_1e21_V_per_m2": 5.84, "asymmetry": 0.0, "isotope": "137Ba", "quadrupole_coupling_size_MHz": 33.4, "highest_NQR_line_MHz": 16.7}, "Cu1": {"Vzz_1e21_V_per_m2": 2.03, "asymmetry": 0.43, "Vzz_axis": "at right angles to c (towards a neighbouring Cu)", "isotope": "63Cu", "quadrupole_coupling_size_MHz": 10.8, "highest_NQR_line_MHz": 5.55}, "Cu2": {"Vzz_1e21_V_per_m2": 1.82, "asymmetry": 0.58, "Vzz_axis": "at right angles to c", "isotope": "63Cu", "quadrupole_coupling_size_MHz": 9.66, "highest_NQR_line_MHz": 5.09}, "Zn": {"Vzz_1e21_V_per_m2": 3.92, "asymmetry": 0.49, "isotope": "67Zn", "quadrupole_coupling_size_MHz": 11.6, "highest_NQR_line_MHz": 3.32}}}, "structure": {"cell": {"a": 8.953, "c": 4.852}, "sites": [["Ba", "2a", 0, 0, 0], ["Cu", "8i", 0.359, 0, 0], ["Cu", "8j", 0.2385, 0.5, 0], ["Zn", "8f", 0.25, 0.25, 0.25]], "relaxed_in": "r²SCAN", "starting_structure": "a guess, made by putting other elements into a known structure and scaling its cell"}, "ground_state": {"method": "r²SCAN", "program": "dft", "energy_above_hull_meV_per_atom": 108, "magnetic_order": "none"}, "notes_on_the_results": {"notes": ["By Löwdin's projections, Cu1's d orbitals hold 9.81 electrons, and dxy + dx²−y² − (dxz + dyz)/2 − dz² is 0.00, with z along the axis of Vzz; Cu2's d orbitals hold 9.81 electrons, and dxy + dx²−y² − (dxz + dyz)/2 − dz² is −0.01, with z along the axis of Vzz. These counts move charge from anions to cations, so they compare only between sites with like neighbours, and to about 0.03 electron. A positive imbalance makes Vzz more positive, but uneven p orbitals, which aren't counted, often outweigh it.", "At Ba and Zn, a coarser mesh of k-points may change the gradient by up to a quarter, or by 0.04 × 10²¹ V/m² where it is small."]}, "run_times": {"this_property": ["r²SCAN single point with electric field gradients (13 atoms, 1,029 k-points): 17 s on 16 vCPUs (AMD EPYC).", "r²SCAN single point with electric field gradients (13 atoms, 500 k-points): 33 s on 4 vCPUs (AMD EPYC).", "r²SCAN single point (13 atoms, 500 k-points): 47 s on 4 vCPUs (AMD EPYC).", "Together these used 9.9 vCPU-minutes."]}}